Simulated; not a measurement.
{"formula": "Mg2Te2O7", "space_group": "Cm", "property": "large polarons", "method": {"name": "r²SCAN, by Fröhlich's model and Feynman's solution of it, from the band masses, the Born charges and the vibrations at Γ", "program": "dft", "known_error": "In our tests on six simple semiconductors and halides, the electrons' coupling lay within 20% of the value that follows from measurements in five (listed by Devreese, arXiv:cond-mat/0004497) and was half of it in CuCl (whose measured phonon we took from memory), and holes, edges of d or f bands and compounds of Pb, Bi or Po weren't tested."}, "notes": ["Spin–orbit coupling is left out. Where an edge is made of the levels of Te, other than s levels, it can change that carrier's mass severalfold, and the other values change with the mass.", "Masses are in electron masses, at the polar phonons' energy from each band edge, and α is the Fröhlich coupling. The model leaves out short-range forces, which can trap a carrier whatever its α.", "Here k is in the reciprocal vectors of the cell that is given.", "The remaining notes are on the crystal's structure and ground state.", "The gap in r²SCAN is typically 20 to 30% too narrow, by our tests."], "caution": "Some of these results are doubtful; see the notes after them.", "values": {"electron_frohlich_coupling": 3.33, "electron_polaron_binding_meV": 210, "electron_polaron_mass_m_e": 2.8, "hole_frohlich_coupling": 4.54, "hole_polaron_binding_meV": 293, "hole_polaron_mass_m_e": null, "mean_longitudinal_polar_phonon_meV": 61}, "structure": {"cell": {"a": 6.773, "b": 8.132, "c": 5.298, "beta": 96.07}, "sites": [["Mg", "4b", 0, 0.1984, 0], ["Te", "2a", 0.2654, 0, 0.567], ["Te", "2a", 0.7218, 0, 0.371], ["O", "2a", 0.0524, 0, 0.3054], ["O", "2a", 0.0801, 0, 0.8094], ["O", "2a", 0.4293, 0, 0.2801], ["O", "4b", 0.2349, 0.3285, 0.1356], ["O", "4b", 0.386, 0.1922, 0.6793]], "relaxed_in": "r²SCAN", "starting_structure": "a calculated one from the Alexandria database"}, "ground_state": {"method": "r²SCAN", "program": "dft", "energy_above_hull_meV_per_atom": 59, "magnetic_order": "none"}, "notes_on_the_results": {"notes": ["ε∞ is 3.50 and ε₀ is 10.8, and 1/ε∞ − 1/ε₀, as a mean over directions, is 0.190. The longitudinal polar modes that screen most lie between 26 and 104 meV. One mean stands for them only roughly.", "Electrons, at Γ: the conductivity mass is 1.3, and α uses ⟨√m⟩² = 1.3. Summed over the polar modes, α is 3.33, and with a mean phonon of 60 meV the length √(ħ/2mω) is 7.1 Å. The polaron is bound by 210 meV, and its mass is 2.8.", "Holes, at the zone-boundary point k = (0.5, 0.5, 0): the conductivity mass is 2.1, and α uses ⟨√m⟩² = 2.4. Summed over the polar modes, α is 4.54, and with a mean phonon of 60 meV the length √(ħ/2mω) is 5.2 Å. The polaron is bound by 293 meV, and its mass is 12. With the band's anisotropy, the coupling adds to the polaron's mass, to first order, as α = 6.65 would in a round band. By direction and band, the masses run from about 0.71 to 13 or more, so one mass stands for them only roughly. The polaron's mass counts as no value, since at so strong a coupling it rises steeply with any error in α, and the carrier may trap itself. Many carriers would lie further from the edge than the band was followed, so the conductivity mass and the polaron's mass are rough.", "Each band within 0.12 eV of an edge is calculated out to 0.4 Å⁻¹ from it, and interpolated smoothly between the calculated directions. The conductivity mass is from the carriers' mean squared speed in those bands, by Boltzmann's weights. Their kT is set to two fifths of the phonons' energy, so that a parabolic band's current would be carried at that energy.", "For the coupling and the range of masses, a band is taken as a parabola in each direction, which understates α and the polaron's mass where it flattens further out. Where it doesn't reach the phonons' energy, the parabola is fitted where it comes nearest to that, and is rough. In the coupling, a split-off band counts by its Boltzmann factor at 300 K, or is left out if it's over 0.04 eV away and flat in some direction. A polaron's mass is the conductivity mass times the factor that Feynman's whole solution gives for the ellipsoid that best fits its band.", "In this method a strain lowers the structure's energy, so it is mechanically unstable, and these values are for it undistorted."]}, "run_times": {"this_property": ["r²SCAN DFPT Γ-point phonons, permittivity and Born charges with their ground state (11 atoms, 75 k-points, further k-points of its own for the field's response): 18 s on 16 vCPUs (AMD EPYC).", "r²SCAN single point with band energies, 2 runs (11 atoms, 75 k-points): 17 s (bands at 1 k-point) and 54 s (bands at 105 k-points) on 4 vCPUs (Intel Xeon).", "r²SCAN single point with band energies (11 atoms, 75 k-points, bands at 189 k-points): 16 s on 16 vCPUs (Intel Xeon).", "Together these used 14 vCPU-minutes."]}}